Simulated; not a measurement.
{"formula": "Sc3CoNi2", "space_group": "P4/mmm", "property": "relaxed structure and formation energy", "method": {"name": "r²SCAN", "program": "dft", "known_error": "On magnetic metals in our tests, it missed measured formation enthalpies by 0.08 eV per atom and volumes by 2% on average. Its competing phases and elements may have used one too. Put on one zero, their energies agreed within 0.13 meV per atom in nine of ten, but about one magnetic run in fifty ended in another state."}, "notes": ["A learned potential took the relaxation's first steps, and DFT finished it. No distortion of lower symmetry was looked for, except any that an order of spins or orbitals brings, so the crystal may be unstable against one.", "The hull is built from a list of measured and predicted phases of these elements, in the same method. Most of those were relaxed by a learned potential and then loosely by DFT, which in a few left the potential's cell as it was.", "In our tests the cohesive energies of 22 transition metals missed by 0.4 eV per atom on average, and a compound carries its elements' errors in proportion.", "The states at the Fermi level are averaged over about 0.1 eV.", "A label such as Sc1 counts that element's sites, in the structure's order.", "The formation energy is relative to hcp Sc (ferromagnetic in r²SCAN, unlike the real metal; the moments lower that metal by about 40 meV per Sc atom), ferromagnetic fcc Co (lower in r²SCAN than its usual form) and ferromagnetic fcc Ni.", "Our list of phases has no other structure of this formula, so none was compared.", "r²SCAN puts the magnetic metals Cr, Fe and Co too low in energy beside many of their compounds, so one that has been made can seem unstable, most of all where that element is among its competing phases. In our tests, the formation energies of CoSb, Co₂P, Zr₂Co, HfCo₂, FeGe, FeSi and Cr₃Si lay about 0.1 to 0.2 eV per atom above measured ones, but those of Pt's alloys with Cr or Fe (CrPt₃, FePt, FePt₃ and Fe₃Pt) lay about as far below.", "r²SCAN can give a metal moments that are too large, or that the real one lacks, and can choose the wrong order."], "structure": {"cell": {"a": 3.166, "c": 9.345}, "sites": [["Sc", "1a", 0, 0, 0], ["Sc", "2g", 0, 0, 0.3345], ["Co", "1d", 0.5, 0.5, 0.5], ["Ni", "2h", 0.5, 0.5, 0.1633]], "relaxed_in": "r²SCAN", "before_relaxation": {"source": "a calculated one from the Alexandria database", "space_group": "P4/mmm", "cell": {"a": 3.124, "c": 9.639}, "sites": [["Sc", "1a", 0, 0, 0], ["Sc", "2g", 0, 0, 0.3384], ["Co", "1d", 0.5, 0.5, 0.5], ["Ni", "2h", 0.5, 0.5, 0.1672]]}}, "values": {"formation_energy_eV_per_atom": -0.419, "energy_above_hull_meV_per_atom": 4, "cohesive_energy_eV_per_atom": 4.77, "band_gap_eV": 0.0, "states_at_fermi_level_per_eV_per_atom": 0.49, "unenhanced_sommerfeld_coefficient_mJ_per_K2_per_mol_of_atoms": 1.17, "density_g_per_cm3": 5.52, "volume_Å3_per_atom": 15.61, "magnetic_order": "ferromagnetic", "kind_of_order_is_decided_in_this_method": true, "net_moment_μB_per_formula_unit": 0.89, "dimensions_of_bonding": 3, "is_polar": false, "nearest_neighbours_Å": {"Sc–Ni": 2.71, "Sc–Co": 2.72}, "neighbours": {"Sc1": "8 Ni at 2.71 Å and 6 Sc (2 at 3.13 and 4 at 3.17 Å)", "Sc2": "4 Co at 2.72 Å, 4 Ni at 2.75 Å and 6 Sc (1 at 3.09, 1 at 3.13 and 4 at 3.17 Å)", "Co": "8 Sc at 2.72 Å, 2 Ni at 3.15 Å and 4 Co at 3.17 Å", "Ni": "8 Sc (4 at 2.71 and 4 at 2.75 Å), 5 Ni (1 at 3.05 and 4 at 3.17 Å) and 1 Co at 3.15 Å"}, "lowest_mixture_of_other_formulas": [{"formula": "Sc2CoNi", "space_group": "P4/mmm", "share_of_atoms": 0.667, "formation_energy_eV_per_atom": -0.401, "structure_is_from": "Alexandria"}, {"formula": "ScNi", "space_group": "Pm-3m", "share_of_atoms": 0.333, "formation_energy_eV_per_atom": -0.466, "structure_is_from": "the Materials Project"}], "energy_above_that_mixture_meV_per_atom": 4}, "notes_on_the_results": {"notes": ["The relaxed crystal is itself among the listed phases, one from Alexandria."]}, "run_times": {"relaxation_and_ground_state": ["The learned potential PET-OMat, first guess at the structure, which DFT may not use (6 atoms): 10 s on 4 vCPUs (AMD EPYC).", "r²SCAN single point, 12 runs: from 5 s (6 atoms, 100 k-points, spin-polarised) to 29 s (12 atoms, 324 k-points, spin-polarised, light settings) on 4 vCPUs (AMD EPYC), summing to 3.3 min.", "r²SCAN single point, 6 runs (spin-polarised): from 16 s (12 atoms, 300 k-points, light settings) to 55 s (24 atoms, 242 k-points) on 16 vCPUs (AMD EPYC), summing to 2.9 min.", "r²SCAN relaxation, 5 runs (spin-polarised): from 11 s (6 atoms, 392 k-points, 5 steps) to 83 s (24 atoms, 242 k-points, 5 steps) on 16 vCPUs (AMD EPYC), summing to 3.5 min.", "r²SCAN single point with band energies (6 atoms, 968 k-points, bands at 234 k-points, spin-polarised): 12 s on 16 vCPUs (AMD EPYC).", "Together these used 2.0 vCPU-hours."]}}